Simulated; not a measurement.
{"formula": "WFe3", "space_group": "P4/mmm", "property": "electric field gradients and quadrupole couplings", "method": {"name": "r²SCAN", "program": "dft", "known_error": "In our tests on 74 crystals, none a known magnet or with a U, 83 quadrupole couplings lay typically 10% from the measured ones, but small ones can be far off, and in four salts with nearly degenerate d orbitals Fe's Mössbauer splittings were mostly 1.6 to 3 times too large."}, "notes": ["The gradients are for atoms at rest. Vzz is the tensor's principal value of largest size. A site's number counts its element's sites in the structure's order.", "Spin–orbit coupling is left out, which can move the gradients at and beside W. In our tests it moved some heavy elements' by next to nothing, and Bi's in Bi₂Se₃ by over half.", "We haven't compared a gradient at W with measurement, so the known error doesn't cover it.", "The gradients are those of the magnetic state, whose order, uneven filling of the orbitals or slight distortion can give a site a gradient or an asymmetry that the structure's symmetry forbids. Where it makes a site's atoms differ, the largest is given.", "The remaining notes are on the crystal's structure and ground state.", "r²SCAN puts the magnetic metals Cr, Fe and Co too low in energy beside many of their compounds, so one that has been made can seem unstable, most of all where that element is among its competing phases.", "r²SCAN can give a metal moments that are too large, or that the real one lacks, and can choose the wrong order."], "caution": "Some of these results are doubtful; see the notes after them.", "structure": {"cell": {"a": 2.913, "c": 5.921}, "sites": [["W", "1a", 0, 0, 0], ["Fe", "1b", 0, 0, 0.5], ["Fe", "2h", 0.5, 0.5, 0.2655]], "relaxed_in": "r²SCAN", "starting_structure": "a calculated one from the Alexandria database"}, "values": {"sites": {"W": {"Vzz_1e21_V_per_m2": 8.88, "asymmetry": 0.0}, "Fe1": {"Vzz_1e21_V_per_m2": 0.49, "asymmetry": 0.0, "Vzz_axis": "along c"}, "Fe2": {"Vzz_1e21_V_per_m2": -0.33, "asymmetry": 0.0, "Vzz_axis": "along c (towards a neighbouring Fe)"}}}, "ground_state": {"method": "r²SCAN", "program": "dft", "energy_above_hull_meV_per_atom": 103, "magnetic_order": "ferromagnetic"}, "notes_on_the_results": {"notes": ["By Löwdin's projections, Fe1's d orbitals hold 6.74 electrons, and dxy + dx²−y² − (dxz + dyz)/2 − dz² is +0.01, with z along the axis of Vzz; Fe2's d orbitals hold 6.77 electrons, and dxy + dx²−y² − (dxz + dyz)/2 − dz² is +0.01, with z along the axis of Vzz. These counts move charge from anions to cations, so they compare only between sites with like neighbours, and to about 0.03 electron. A positive imbalance makes Vzz more positive, but uneven p orbitals, which aren't counted, often outweigh it.", "At W, a coarser mesh of k-points may change the gradient by up to a quarter, or by 0.04 × 10²¹ V/m² where it is small."]}, "run_times": {"this_property": ["r²SCAN single point with electric field gradients, 2 runs (4 atoms, spin-polarised): 31 s (7,938 k-points) and 40 s (18,954 k-points) on 16 vCPUs (AMD EPYC).", "r²SCAN single point (4 atoms, 4,096 k-points, spin-polarised): 2.4 min on 4 vCPUs (Intel Xeon).", "Together these used 29 vCPU-minutes."]}}